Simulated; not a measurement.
{"material": "amorphous SiO₂/largely crystalline HfO₂ with an oxide layer of 75% Ag and 25% Ti", "family": "dipole layers between amorphous silica and largely crystalline hafnia", "design": {"dopant": "Ag", "codopant": "Ti", "share": 25}, "added_cations_1e14_per_cm2": {"Ag": 5.44, "Ti": 1.81}, "method": "Learned potentials made this structure. NEP89 quenched the two films, and PET-MAD relaxed them, and then, with every mass set to 25 u, melted the middle of the stack at 5000 K, held it at 3200 K for 4.5 ps, cooled it to 1400 K in 9 ps and then to 100 K, and relaxed it. r²SCAN at 500 eV (PAW, Γ point, dipole correction) then relaxed it for up to 12 steps, towards 0.12 eV/Å. Atoms tagged 0 stayed where the potentials put them, and those tagged 2 moved as one body. The undoped stacks' and crystalline oxides' values were calculated beforehand in the DFT code, with the same PAW files. A threshold shift is the vacuum step of a blank, which is the same stack with a layer of HfO₂, less this stack's.", "check_against_measurements": "This method missed its check: for six elements, differences between mean shifts were 0.32 V off, where 0.25 was allowed and predicting no change gives 0.44. That supports a large change's direction, and not its size. The other quantities are unchecked. No measured shift was compared for Ag. Measured with Ti alone, in other stacks: about +0.25 V for 1 nm of its oxide (Maeng et al., Applied Physics Letters 96, 082905, 2010).", "limits": "There is no silicon channel, gate metal or fixed charge, and the layer was put at the interface by hand. The potentials have no explicit long-range electrostatics. PET-MAD's energies favour large dipoles more than r²SCAN's do, so it probably exaggerates differences between layers. The slab's free faces can set its gap. The melt's height is fixed by an assumed volume for each oxide, which the added thickness mostly repeats.", "note": "This is one small glass. Its step scatters from glass to glass by 0.6 to 1.2 V, depending on the layer, so only the mean of many is a prediction. A state's shares are as the DFT code divides it among the atoms, and another division would give other shares.", "zero_of_the_shifts": "The blank only adds HfO₂ to HfO₂, which should shift nothing, yet its vacuum step lies 0.26 ± 0.05 V from that of the stack with no layer, for an unknown cause. So the zero of these shifts is unsure by about that much, and those from the blank were mostly more negative than the measured ones.", "threshold_shift_of_all_cells_V": {"mean": -0.882, "standard_error": 0.079, "cells": 122, "mean_from_the_stack_with_no_layer": -0.603}, "r2SCAN": {"vacuum_step_hafnia_less_silica_eV": 0.082, "slab_gap_eV": 2.233, "highest_filled_state_shares": {"O": 0.45, "Si": 0.0, "Hf": 0.02, "Ag": 0.52, "Ti": 0.01}, "lowest_empty_state_shares": {"O": 0.39, "Si": 0.03, "Hf": 0.02, "Ag": 0.48, "Ti": 0.08}, "threshold_shift_V": -2.009, "largest_force_left_eV_per_angstrom": 0.092, "dopants": {"Ag": {"effective_coordination_number": 2.45, "oxygen_bond_angstrom": 2.21, "share_of_its_oxygens_on_Si": 0.18, "share_of_its_oxygens_on_Hf": 0.73}, "Ti": {"effective_coordination_number": 3.79, "oxygen_bond_angstrom": 1.819, "share_of_its_oxygens_on_Si": 0.38, "share_of_its_oxygens_on_Hf": 0.5}}, "Si_O_Si_bridges": 46, "oxygens_on_one_Si": 4, "O_O_bonds": 0}, "structure_from_the_learned_potentials": {"cell_angstrom": [10.5, 10.5, 28.0], "elements": "O O O O Si O O Si Si Si O O Si O O O O Si Si O O O O O Si Si O Si O O O O O Si Si Si O Si Si Si Si O O O O O O Si O O O O O O O O O O Si Si Si O O Si O O Si O O O Si O O O O O Hf O O Hf O O O O Hf O O O O O O O Hf O Hf O Hf O O Hf O O Hf Hf Hf Hf O Hf Hf O O Hf O O Hf O O O O O O Hf Hf O Hf O O O O O Hf Hf Hf O O Hf O Hf O O Hf O O O Ag Ag Ti Ag O O Ag O Ti Ag O O O Ag O", "tags": "101101000001100010010001011001010111111110001101100101011110111010010001211112222122122111112211122211121112211212122121211121121212222212211222111111111111111", "positions_angstrom": [[2.435, 7.407, 10.118], [8.428, 9.501, 7.33], [1.42, 2.598, 9.347], [1.125, 5.638, 13.288], [6.46, 1.243, 5.854], [8.519, 6.302, 11.143], [7.334, 5.438, 5.571], [0.918, 10.482, 6.368], [5.293, 10.36, 8.099], [8.407, 6.592, 6.029], [3.147, 2.494, 5.937], [9.724, 4.201, 12.169], [7.654, 7.691, 11.119], [2.041, 4.934, 5.907], [6.105, 4.55, 7.821], [6.341, 0.931, 7.446], [4.739, 10.425, 9.671], [0.314, 2.493, 8.181], [7.405, 8.448, 8.026], [1.873, 10.026, 9.763], [0.814, 1.424, 7.09], [8.409, 8.034, 5.199], [5.873, 8.886, 7.637], [4.674, 5.39, 9.921], [0.693, 5.272, 6.775], [6.027, 3.985, 13.335], [6.183, 2.543, 12.397], [3.574, 0.929, 5.982], [9.287, 2.164, 8.574], [5.402, 2.832, 9.756], [3.861, 0.274, 7.458], [5.018, 4.824, 12.398], [2.281, 0.068, 5.47], [0.51, 9.42, 9.121], [2.563, 7.975, 11.662], [0.73, 4.773, 12.009], [2.835, 4.445, 15.285], [1.095, 6.695, 9.53], [9.218, 1.261, 9.971], [8.314, 4.86, 11.814], [3.284, 10.421, 10.468], [7.872, 6.982, 7.521], [10.147, 10.115, 5.42], [5.003, 0.852, 5.184], [8.422, 8.592, 12.234], [0.045, 7.937, 9.57], [0.218, 3.897, 7.44], [6.658, 2.629, 10.794], [2.811, 1.33, 11.162], [9.927, 5.966, 6.004], [1.153, 6.205, 8.002], [6.113, 7.142, 11.44], [7.592, 0.254, 5.194], [3.481, 9.328, 11.649], [3.555, 4.084, 7.948], [7.677, 1.381, 10.504], [3.624, 6.818, 12.185], [7.529, 3.982, 10.696], [1.435, 2.186, 10.911], [6.264, 4.364, 6.189], [4.889, 6.071, 11.382], [9.722, 10.296, 9.545], [0.762, 5.508, 10.563], [4.898, 4.13, 8.861], [10.374, 1.658, 11.098], [6.743, 2.852, 5.739], [3.355, 4.049, 6.322], [1.66, 3.433, 11.915], [0.94, 9.397, 7.572], [4.732, 4.597, 5.634], [8.635, 9.6, 5.721], [7.528, 8.411, 9.657], [4.628, 9.385, 21.001], [8.555, 9.414, 17.197], [3.929, 0.484, 15.289], [6.002, 0.657, 18.907], [9.736, 3.935, 17.326], [7.397, 0.639, 22.76], [2.099, 9.383, 20.794], [0.857, 2.385, 22.383], [7.396, 7.641, 22.772], [8.465, 4.087, 19.137], [7.396, 4.134, 22.767], [4.953, 4.139, 22.809], [4.515, 0.594, 17.321], [4.953, 7.633, 22.812], [4.632, 2.387, 20.996], [8.585, 7.658, 19.08], [8.492, 0.626, 19.176], [10.381, 3.992, 15.337], [6.071, 4.426, 18.132], [3.28, 7.646, 19.167], [6.102, 2.386, 22.389], [9.875, 9.385, 21.004], [4.583, 4.014, 16.682], [10.344, 10.328, 13.923], [7.016, 2.412, 18.577], [4.955, 0.638, 22.812], [7.348, 5.894, 20.811], [6.1, 9.385, 22.392], [8.501, 2.295, 17.194], [5.608, 6.751, 15.939], [9.83, 0.585, 17.659], [0.851, 5.886, 22.385], [1.948, 2.425, 18.675], [1.889, 9.34, 18.676], [0.544, 9.49, 17.041], [3.514, 7.636, 21.28], [6.096, 5.886, 22.392], [0.76, 7.574, 18.741], [0.738, 4.261, 18.596], [8.761, 7.637, 21.294], [3.645, 5.828, 17.349], [7.346, 9.387, 20.807], [7.378, 5.892, 18.71], [4.631, 5.888, 20.992], [10.209, 4.139, 22.814], [0.954, 6.241, 16.597], [2.15, 7.639, 22.758], [5.755, 9.442, 17.114], [9.877, 5.889, 20.999], [2.088, 5.869, 18.639], [7.13, 9.404, 18.648], [3.262, 0.64, 19.03], [3.517, 4.137, 21.277], [6.073, 7.496, 18.747], [7.453, 4.774, 13.198], [2.103, 2.388, 20.794], [9.654, 7.796, 14.937], [2.15, 4.133, 22.752], [4.594, 7.708, 17.401], [3.518, 0.636, 21.278], [8.764, 4.138, 21.292], [10.21, 0.637, 22.812], [9.879, 2.389, 21.0], [0.855, 9.383, 22.384], [0.513, 2.194, 17.16], [8.767, 0.637, 21.289], [2.15, 0.634, 22.748], [8.776, 5.836, 17.192], [9.874, 7.726, 17.243], [2.1, 5.892, 20.799], [10.208, 7.634, 22.816], [7.352, 2.392, 20.806], [7.522, 7.275, 15.173], [5.06, 1.092, 13.67], [1.236, 5.195, 15.111], [4.383, 6.733, 14.272], [1.19, 8.216, 12.464], [3.279, 2.502, 17.161], [2.765, 2.325, 14.651], [3.171, 4.108, 19.221], [10.002, 8.693, 13.394], [1.881, 10.199, 15.025], [5.725, 2.24, 16.995], [5.513, 3.797, 14.811], [0.74, 0.577, 19.073], [10.423, 1.907, 14.54], [3.223, 9.246, 17.161]]}, "structure_after_r2SCAN": {"cell_angstrom": [10.5, 10.5, 28.0], "elements": "O O O O Si O O Si Si Si O O Si O O O O Si Si O O O O O Si Si O Si O O O O O Si Si Si O Si Si Si Si O O O O O O Si O O O O O O O O O O Si Si Si O O Si O O Si O O O Si O O O O O Hf O O Hf O O O O Hf O O O O O O O Hf O Hf O Hf O O Hf O O Hf Hf Hf Hf O Hf Hf O O Hf O O Hf O O O O O O Hf Hf O Hf O O O O O Hf Hf Hf O O Hf O Hf O O Hf O O O Ag Ag Ti Ag O O Ag O Ti Ag O O O Ag O", "tags": "101101000001100010010001011001010111111110001101100101011110111010010001211112222122122111112211122211121112211212122121211121121212222212211222111111111111111", "positions_angstrom": [[2.526, 7.414, 9.984], [8.428, 9.501, 7.33], [1.434, 2.55, 9.328], [1.285, 5.548, 13.177], [6.46, 1.243, 5.854], [8.516, 6.237, 10.997], [7.334, 5.438, 5.571], [0.918, 10.482, 6.368], [5.293, 10.36, 8.099], [8.407, 6.592, 6.029], [3.147, 2.494, 5.937], [9.787, 4.192, 12.02], [7.66, 7.626, 11.073], [2.041, 4.934, 5.907], [6.105, 4.55, 7.821], [6.341, 0.931, 7.446], [4.762, 10.428, 9.666], [0.314, 2.493, 8.181], [7.405, 8.448, 8.026], [1.897, 10.013, 9.756], [0.814, 1.424, 7.09], [8.409, 8.034, 5.199], [5.873, 8.886, 7.637], [4.698, 5.37, 9.902], [0.693, 5.272, 6.775], [6.1, 3.852, 13.236], [6.257, 2.46, 12.267], [3.574, 0.929, 5.982], [9.287, 2.164, 8.574], [5.403, 2.798, 9.69], [3.861, 0.274, 7.458], [5.057, 4.728, 12.36], [2.281, 0.068, 5.47], [0.537, 9.403, 9.124], [2.629, 7.907, 11.553], [0.804, 4.723, 11.913], [2.973, 3.847, 14.997], [1.15, 6.703, 9.508], [9.228, 1.218, 9.94], [8.354, 4.79, 11.671], [3.313, 10.385, 10.468], [7.872, 6.982, 7.521], [10.147, 10.115, 5.42], [5.003, 0.852, 5.184], [8.432, 8.503, 12.177], [0.083, 7.923, 9.582], [0.218, 3.897, 7.44], [6.69, 2.562, 10.68], [2.83, 1.279, 11.165], [9.927, 5.966, 6.004], [1.153, 6.205, 8.002], [6.137, 7.077, 11.431], [7.592, 0.254, 5.194], [3.532, 9.26, 11.603], [3.555, 4.084, 7.948], [7.67, 1.282, 10.405], [3.63, 6.724, 12.08], [7.599, 3.887, 10.549], [1.45, 2.118, 10.884], [6.264, 4.364, 6.189], [4.933, 5.996, 11.375], [9.736, 10.265, 9.503], [0.868, 5.479, 10.492], [4.898, 4.13, 8.861], [10.385, 1.599, 11.074], [6.743, 2.852, 5.739], [3.355, 4.049, 6.322], [1.704, 3.374, 11.847], [0.94, 9.397, 7.572], [4.732, 4.597, 5.634], [8.635, 9.6, 5.721], [7.515, 8.402, 9.644], [4.85, 8.815, 20.57], [8.738, 8.859, 16.789], [4.215, -0.1, 14.884], [6.203, 0.098, 18.516], [9.897, 3.381, 16.947], [7.618, 0.069, 22.33], [2.32, 8.814, 20.364], [1.078, 1.816, 21.952], [7.618, 7.071, 22.342], [8.679, 3.522, 18.711], [7.618, 3.564, 22.336], [5.175, 3.57, 22.378], [4.711, 0.036, 16.944], [5.175, 7.064, 22.381], [4.854, 1.818, 20.565], [8.797, 7.102, 18.668], [8.698, 0.078, 18.74], [10.515, 3.593, 14.958], [6.249, 3.871, 17.827], [3.483, 7.104, 18.755], [6.323, 1.816, 21.959], [10.097, 8.815, 20.573], [4.64, 3.443, 16.511], [10.411, 9.994, 13.905], [7.215, 1.852, 18.182], [5.176, 0.068, 22.381], [7.569, 5.324, 20.381], [6.322, 8.815, 21.962], [8.654, 1.747, 16.753], [5.803, 6.332, 15.548], [10.011, 0.028, 17.205], [1.073, 5.316, 21.955], [2.099, 1.846, 18.254], [2.082, 8.799, 18.274], [0.738, 8.92, 16.656], [3.735, 7.066, 20.85], [6.318, 5.317, 21.962], [0.957, 7.039, 18.409], [0.948, 3.71, 18.178], [8.982, 7.068, 20.863], [3.836, 5.342, 16.945], [7.568, 8.817, 20.377], [7.565, 5.336, 18.296], [4.852, 5.318, 20.562], [10.43, 3.57, 22.383], [1.183, 5.754, 16.308], [2.372, 7.069, 22.328], [5.962, 8.903, 16.734], [10.098, 5.319, 20.569], [2.273, 5.343, 18.237], [7.337, 8.859, 18.248], [3.46, 0.064, 18.642], [3.738, 3.567, 20.847], [6.297, 6.947, 18.364], [7.503, 4.672, 13.052], [2.325, 1.818, 20.364], [9.819, 7.346, 14.655], [2.372, 3.563, 22.321], [4.8, 7.2, 17.048], [3.74, 0.066, 20.847], [8.986, 3.568, 20.862], [10.431, 0.067, 22.381], [10.101, 1.82, 20.569], [1.077, 8.814, 21.954], [0.664, 1.666, 16.736], [8.988, 0.067, 20.859], [2.371, 0.064, 22.318], [8.967, 5.291, 16.786], [10.061, 7.176, 16.916], [2.322, 5.322, 20.368], [10.429, 7.064, 22.386], [7.574, 1.822, 20.375], [7.677, 6.958, 14.845], [5.472, 0.785, 13.511], [1.44, 4.723, 14.846], [4.271, 6.574, 14.177], [1.229, 8.086, 12.292], [3.384, 1.825, 16.724], [2.942, 1.755, 14.247], [3.436, 3.523, 18.699], [10.06, 8.424, 13.247], [2.115, 9.69, 14.74], [5.867, 1.712, 16.658], [5.662, 3.496, 14.689], [0.925, 0.036, 18.627], [10.575, 1.572, 14.192], [3.409, 8.708, 16.748]]}, "run_times": ["melt and quench of 2 cells with the learned potential PET-MAD, 64 runs (159 atoms): 2,038 to 5,096 s each on 4 vCPUs (AMD EPYC, Intel Xeon).", "r²SCAN relaxation, 122 runs (159 atoms): 91 to 1,051 s each on 16 vCPUs (AMD EPYC, Intel Xeon).", "HSE06 single point, 4 runs (159 atoms): 439 to 852 s each on 16 vCPUs (AMD EPYC, Intel Xeon)."]}